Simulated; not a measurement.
{"formula": "SbAsO4", "space_group": "P2_1/c", "property": "electric field gradients and quadrupole couplings", "method": {"name": "r²SCAN", "program": "dft", "known_error": "In our tests on 74 crystals, 83 quadrupole couplings of various elements lay typically 10% from the measured ones, and within 25% four times in five, though small ones can be far off."}, "notes": ["The gradients are for atoms at rest. Vzz is the tensor's principal value of largest size. A coupling is the size of eQVzz/h, for the isotope's tabulated quadrupole moment Q (Stone, IAEA, INDC(NDS)-0833, 2021). A site's number counts its element's sites in the structure's order.", "Spin–orbit coupling is left out, which can move the gradients at and beside Sb. In our tests it moved some heavy elements' by next to nothing, and Bi's in Bi₂Se₃ by over half.", "The remaining notes are on the crystal's structure and ground state.", "The gap in r²SCAN is typically 20 to 30% too narrow, by our tests."], "values": {"sites": {"Sb": {"Vzz_1e21_V_per_m2": -26.1, "asymmetry": 0.34, "isotope": "121Sb", "quadrupole_coupling_size_MHz": 342, "highest_NQR_line_MHz": 100}, "As": {"Vzz_1e21_V_per_m2": -10.6, "asymmetry": 0.26, "Vzz_axis": "towards a neighbouring O", "isotope": "75As", "quadrupole_coupling_size_MHz": 79.4, "highest_NQR_line_MHz": 40.2}, "O1": {"Vzz_1e21_V_per_m2": 12.9, "asymmetry": 0.58, "isotope": "17O", "quadrupole_coupling_size_MHz": 7.96, "highest_NQR_line_MHz": 2.26}, "O2": {"Vzz_1e21_V_per_m2": 13.3, "asymmetry": 0.45, "isotope": "17O", "quadrupole_coupling_size_MHz": 8.24, "highest_NQR_line_MHz": 2.38}, "O3": {"Vzz_1e21_V_per_m2": 13.5, "asymmetry": 0.28, "isotope": "17O", "quadrupole_coupling_size_MHz": 8.37, "highest_NQR_line_MHz": 2.47}, "O4": {"Vzz_1e21_V_per_m2": 14.8, "asymmetry": 0.11, "isotope": "17O", "quadrupole_coupling_size_MHz": 9.16, "highest_NQR_line_MHz": 2.74}}}, "structure": {"cell": {"a": 6.752, "b": 7.432, "c": 8.122, "beta": 124.78}, "sites": [["Sb", "4e", 0.1761, 0.0916, 0.2933], ["As", "4e", 0.3126, 0.6738, 0.2096], ["O", "4e", 0.1433, 0.6329, 0.6229], ["O", "4e", 0.1434, 0.5236, 0.2366], ["O", "4e", 0.3317, 0.597, 0.0188], ["O", "4e", 0.4035, 0.2044, 0.1038]], "relaxed_in": "r²SCAN", "starting_structure": "a guess, made by putting other elements into another crystal's structure, and relaxing or resizing it with learned potentials"}, "ground_state": {"method": "r²SCAN", "program": "dft", "energy_above_hull_meV_per_atom": 74, "magnetic_order": "none"}, "notes_on_the_results": {"notes": ["By Löwdin's projections, As's p orbital along the axis of Vzz holds 0.66 electrons, and the two across it 0.66 each on average. These counts move charge from anions to cations, so they compare only between sites with like neighbours, and to about 0.03 electron. In our tests an imbalance of under 0.2 electron followed the gradient poorly.", "The remaining notes are on the crystal's structure and ground state.", "Another structure of this formula, a measured one (COD 9011214) in space group P2_1/m, whose strongest bonds, judged by their lengths, form layers, lies 54 meV per atom below the crystal."]}, "run_times": {"this_property": ["r²SCAN single point with electric field gradients (24 atoms, 120 k-points): 13 s on 16 vCPUs (AMD EPYC).", "r²SCAN single point (24 atoms, 120 k-points): 17 s on 16 vCPUs (AMD EPYC).", "Together these used 8.0 vCPU-minutes."]}}